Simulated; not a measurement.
{"formula": "Ba7Ca2Mn3Cr2O20", "space_group": "C2/m", "property": "surface energy and band edges", "of": {"face": "(2 0 1)", "terminations": ["Ba, with Ba at 0.27 Å and BaO2 at 0.64 Å beneath it as cut", "Ba, with BaO2 at 0.37 Å beneath it as cut"]}, "method": {"name": "r²SCAN+U (U = 1.7 eV on Mn and 1 eV on Cr) on a slab", "program": "dft"}, "notes": ["The cut breaks 23.3 Ba–O (2.67 to 3.30 Å), 1.8 Ca–O (2.42 Å) and 1.8 Mn–O (1.85 Å) bonds per nm², besides 1.8 Ba–O (3.40 Å) contacts, for the two new faces together.", "The slab's two sides differ, so its energy and stress are their means, and any pair of numbers is in the order of the terminations.", "In the slab's middle, the orbitals that have a U started from the crystal's own filling. Near its faces they went on from a thinner slab's, which had started from that too. The free atoms were slightly shaken. The outer ions' other fillings weren't searched, and one may lie lower.", "The slab is bare and stoichiometric. A learned potential (PET-OMat) chose its cut and starting positions, from which r²SCAN+U relaxed it, with its middle held.", "The remaining notes are on the crystal's structure and ground state.", "In our tests on oxides, the gap in r²SCAN with a U missed measured ones by 0.5 eV on average, and was about as often too wide as too narrow.", "r²SCAN+U can choose the wrong magnetic order, or give one to a crystal that really has none.", "With a U, an order of the d orbitals can distort a crystal far more than it really does."], "caution": "Some of these results are doubtful; see the notes after them.", "values": {"mean_surface_energy_J_per_m2": null, "ionisation_energy_eV": null, "electron_affinity_eV": null}, "structure": {"cell": {"a": 10.091, "b": 5.83, "c": 17.488, "beta": 101.14}, "sites": [["Ba", "2a", 0, 0, 0], ["Ba", "4i", 0.1456, 0, 0.437], ["Ba", "4i", 0.2271, 0, 0.6801], ["Ba", "4i", 0.388, 0, 0.1652], ["Ca", "4i", 0.0739, 0, 0.2235], ["Mn", "2d", 0, 0.5, 0.5], ["Mn", "4i", 0.4508, 0, 0.3529], ["Cr", "4i", 0.303, 0, 0.909], ["O", "4i", 0.1317, 0, 0.8743], ["O", "4i", 0.278, 0, 0.293], ["O", "4i", 0.3289, 0, 0.0059], ["O", "4i", 0.3769, 0, 0.5698], ["O", "8j", 0.0072, 0.2708, 0.293], ["O", "8j", 0.0966, 0.2804, 0.5698], ["O", "8j", 0.1289, 0.2649, 0.1271]], "relaxed_in": "r²SCAN+U (U = 1.7 eV on Mn and 1 eV on Cr)", "starting_structure": "a calculated one from the Materials Project", "slab": {"atoms": 204, "thickness_A": 27.2, "surface_cell": {"a": 5.83, "b": 19.34, "gamma": 98.7}}}, "ground_state": {"method": "r²SCAN+U", "program": "dft", "energy_above_hull_meV_per_atom": 0, "magnetic_order": "antiferromagnetic"}, "notes_on_the_results": {"notes": ["Those differ slightly, which adds to the error of any difference between the runs, and can by itself fail a check.", "The slab, or the cell that it's set against, may not have kept the crystal's state of spins and orbitals. So its figures are unreliable, and none is given as a value.", "The remaining notes are on the crystal's structure and ground state.", "The crystal's relaxation began in space group R-3m with 34 atoms in the primitive cell, and didn't keep that symmetry."], "on_the_method": {"known_error": "None applies, since it gives no value."}}, "run_times": {"this_property": ["The learned potential PET-OMat, first guess at the structure, which DFT may not use (68 atoms): 13 s on 4 vCPUs (AMD EPYC).", "The learned potential PET-OMat, screening and relaxations of candidate slabs, 6 runs: from 8 s (at most 96 atoms) to 5.3 min (at most 200 atoms, 4 faces) on 16 vCPUs, summing to 16 min.", "r²SCAN+U relaxation in a fixed cell, 7 runs (spin-polarised): from 14 min (68 atoms, 12 k-points, cell with vacuum, 8 steps) to 34 min (136 atoms, 8 k-points, cell with vacuum, 9 steps) on 16 vCPUs (Intel Xeon), summing to 2.5 h.", "r²SCAN+U relaxation in a fixed cell (204 atoms, 8 k-points, spin-polarised, cell with vacuum, 15 steps): 42 min on 32 vCPUs (Intel Xeon).", "r²SCAN+U single point, 12 runs (spin-polarised): from 78 s (68 atoms, 6 k-points, cell with vacuum) to 70 min (204 atoms, 10 k-points, cell with vacuum) on 16 vCPUs, summing to 2.8 h.", "r²SCAN+U single point, 4 runs (204 atoms, spin-polarised, cell with vacuum): from 35 min (10 k-points) to 95 min (40 k-points) on 32 vCPUs, summing to 4.4 h.", "r²SCAN+U single point with band energies, 4 runs (spin-polarised): from 39 s (68 atoms, 10 k-points, bands at 1 k-point) to 22 min (204 atoms, 10 k-points, bands at 14 k-points, cell with vacuum) on 16 vCPUs, summing to 41 min.", "HSE06 single point with band energies (68 atoms, 6 k-points, bands at 1 k-point, spin-polarised): 97 s on 32 vCPUs (AMD EPYC).", "HSE06 single point, with its SCF unconverged (68 atoms, 6 k-points, spin-polarised, cell with vacuum): 16 min on 32 vCPUs (Intel Xeon).", "HSE06 single point (68 atoms, 6 k-points, spin-polarised, cell with vacuum): 81 min on 32 vCPUs (Intel Xeon).", "r²SCAN+U single point, with its SCF unconverged, 2 runs (204 atoms, 10 k-points, spin-polarised, cell with vacuum): 3.7 to 6.1 h each on 32 vCPUs (Intel Xeon).", "r²SCAN+U single point, out of memory, 3 runs (204 atoms, spin-polarised, cell with vacuum): from 28 s (30 k-points) to 47 s (10 k-points) on 32 vCPUs (Intel Xeon), summing to 1.9 min.", "r²SCAN+U single point, 2 runs (204 atoms, 10 k-points, spin-polarised, cell with vacuum): 96 min to 3.3 h each on 32 vCPUs (Intel Xeon).", "Together these used 786 vCPU-hours.", "These runs were for 5 cuts of its faces together."]}}